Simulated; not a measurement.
{"material": "Pd on GaP(110)", "family": "semiconductors under one contact", "design": {"semiconductor": "GaP", "face": "(110)", "contact": "Pd"}, "name": "Pd on GaP(110)", "semiconductor": "GaP", "semiconductor_face": "(110)", "contact": "Pd", "contact_structure": "fcc", "contact_space_group": "Fm-3m", "spin": "none, so any magnetic order is left out", "terminating_element": null, "segregated_element": null, "method": "Periodic cells of alternating semiconductor and contact, each with two interfaces and its own orientation of the contact, which takes the strain. The learned potential PET-MAD chose each cell's endings and arrangement. Our DFT code then relaxed all but the semiconductor's middle in r²SCAN (PAW, 480 eV). A barrier joins r²SCAN's Fermi level to the bulk's HSE06 band edges through the electrostatic potential in that middle, with spin–orbit coupling in the valence edge. It and the interface energy are means of the cell's two interfaces. The interface energy is against the bulk semiconductor and the strained contact, whose strain energy is the learned potential's, at the chemical potentials given, which are in the middle of any range that is left free, and against the pure element for any added atoms. That with no reservoir has each cell at the potentials that favour it least, of those that the two crystals allow. A relaxation has settled once its forces are under 0.12 eV/Å and the next step promises under 0.03 eV, or once they are under 0.35 eV/Å and two steps have gained under 0.03 eV.", "check_against_measurements": {"summary": "The calculated electron barriers were compared with 84 published values, for cleanly laid metals and a few silicides on 16 semiconductors, and their difference between two semiconductors under one contact was 0.42 eV off (root mean square), or 0.38 eV without two partly finished cases. Diamond, SiC, GaN and ZnO were then set aside, as their barriers had been 0.6 to 1.2 eV off in separate checks of changing the contact, and on the other eleven it was 0.30 eV off, against 0.58 eV for predicting none, with barriers that were 0.16 eV too low on average, and nearly 0.4 eV on ZnS, ZnTe and CdTe. The difference between two contacts on one III–V crystal was worse than predicting none, and so was that between two nitrides or other such compounds on Si or Ge. On Ge, counting a later comparison, six of the seven contacts that were calculated under 0.35 eV measure 0.49 to 0.60. The ordered alloys, InAs, GaSb, AlSb, AlP, BP, BAs, BeTe, CdSe, the polar faces of CdS, compound contacts on any of these but Si and Ge, hole barriers, interface energies and the effect of changing the face are unchecked.", "properties": {"electron barrier": {"bar": "missed, with an error in a change of 0.42 eV, against a bar of 0.40 and 1.50 for predicting no change, once two partly finished cases are counted", "least_change_taken_as_resolved": "0.45 eV"}}, "failed": {"a barrier's change between two contacts on one III–V crystal": "an error in a change of 0.22 eV, against a bar of 0.40 and 0.17 for predicting no change", "a barrier's change between two nitrides or other such compounds on Si or Ge": "an error in a change of 0.36 eV, against a bar of 0.40 and 0.26 for predicting no change"}}, "notes": ["every interface is clean and at 0 K; the search lets the outer 3 to 4 Å of each crystal mix, which for a reactive metal can take up most or all of the contact, as that may be only 11 Å thick", "the search is short and can miss the lowest arrangement, and the barriers have no image lowering or band bending", "the k-mesh is shifted to leave out the zone's centre, so states at a band's very edge aren't sampled; a negative barrier means that the Fermi level lies in the band, and its size is rough", "VASP supplied the band edges' small steps from the k-mesh to the true extrema, and the spin–orbit shift"], "caution": "Some of these results are doubtful; see the notes after them.", "electron_barrier_eV": 1.29, "hole_barrier_eV": 0.95, "hse06_band_gap_eV": 2.23, "interface_energy_J_per_m2": -1.73, "interface_energy_with_no_reservoir_J_per_m2": -1.63, "values_are": "means over the cells", "cells_without_a_result": 0, "barrier_standard_error_eV": 0.1, "barrier_standard_error_is": "from the 0.14 eV by which such a contact's cells usually scatter", "chemical_potentials_against_the_elements_eV": {"Ga": -0.53, "P": -0.53, "Pd": 0.0}, "cells": [{"contact_face": "(110)", "contact_strains_percent": [-1.4, -1.4], "area_angstrom2": 63.0, "formula": "Ga41P41Pd55", "electron_barrier_eV": 1.35, "hole_barrier_eV": 0.88, "interface_energy_J_per_m2": -1.78, "depth_of_the_deepest_atom_whose_bonding_differs_from_the_bulks_angstrom": 4.1, "k_mesh": [4, 4, 1], "largest_force_eV_per_angstrom": 0.032, "relaxation_settled": true, "thickest_mixed_layer_angstrom": 6.6, "contact_atoms": 55, "contact_atoms_over_3.6_angstrom_from_the_semiconductors": 2, "structure_from_the_learned_potential": {"lattice_angstrom": [[3.854, 5.45, 0.0], [-7.707, 5.45, 0.0], [-2.181, -2.264, 37.937]], "species": ["P", "Ga", "Pd", "Pd", "Pd", "Pd", "Pd", "Ga", "Pd", "Pd", "Pd", "Ga", "P", "P", "Pd", "Pd", "Ga", "Pd", "Pd", "Pd", "Pd", "Pd", "Pd", "P", "Ga", "Pd", "Ga", "Pd", "P", "P", "Pd", "P", "P", "Ga", "P", "Ga", "Ga", "Ga", "Ga", "Ga", "P", "P", "P", "Ga", "P", "Ga", "P", "Ga", "P", "Ga", "P", "Ga", "P", "Ga", "P", "Ga", "P", "Ga", "P", "Ga", "P", "Ga", "P", "Ga", "P", "Ga", "P", "Ga", "P", "Ga", "P", "Ga", "P", "Ga", "P", "Ga", "P", "Ga", "P", "Ga", "P", "Ga", "P", "Ga", "P", "Ga", "P", "P", "P", "Ga", "Ga", "Pd", "Pd", "Ga", "Pd", "P", "Pd", "Pd", "Pd", "Ga", "P", "Ga", "Pd", "Pd", "Pd", "Pd", "Pd", "Pd", "Pd", "Ga", "Ga", "P", "P", "P", "Pd", "Pd", "Pd", "Pd", "Pd", "Pd", "Pd", "Pd", "Pd", "Pd", "Pd", "Pd", "Pd", "Pd", "Pd", "Pd", "Pd", "Pd", "Pd", "Pd", "Pd", "Pd", "Pd"], "cartesian_positions_angstrom": [[-0.421, 8.141, -18.102], [-3.437, 7.35, -17.822], [0.521, 4.372, -17.31], [3.16, 5.291, -17.334], [-5.829, 6.338, -17.265], [-2.112, 3.522, -17.21], [-1.849, 9.052, -16.487], [-0.151, 2.138, -16.302], [0.038, 6.982, -16.018], [-3.308, 5.701, -15.824], [-4.41, 8.325, -15.672], [1.699, 4.97, -15.27], [-2.95, 3.504, -15.022], [-5.413, 6.322, -14.996], [-0.828, 4.681, -14.73], [-3.56, 10.724, -14.65], [-2.058, 7.375, -14.438], [-1.639, 1.836, -14.191], [1.084, 2.581, -13.998], [-4.97, 4.184, -13.946], [-4.169, 6.79, -12.956], [1.773, 4.993, -12.676], [-2.627, 4.246, -12.624], [-0.57, 5.455, -12.51], [0.049, 0.932, -12.386], [-1.29, 7.656, -11.902], [1.325, 7.44, -11.669], [-3.362, 9.525, -11.692], [-5.435, 8.225, -11.499], [-4.829, 4.593, -11.614], [-0.125, 3.381, -11.5], [-1.845, 6.802, -9.75], [-5.745, 7.033, -9.589], [-3.778, 10.93, -9.674], [1.861, 6.651, -9.534], [-3.857, 5.584, -9.622], [-0.076, 5.221, -9.596], [-1.899, 8.146, -7.79], [-1.984, 2.675, -7.69], [-5.744, 8.289, -7.629], [-3.859, 4.102, -7.757], [-3.781, 9.581, -7.72], [-0.05, 4.007, -7.62], [-3.838, 5.44, -5.795], [-1.931, 6.831, -5.804], [-7.682, 5.47, -5.778], [-5.75, 6.823, -5.778], [-0.033, 5.454, -5.763], [-1.945, 1.333, -5.76], [-1.927, 8.175, -3.854], [-3.854, 4.088, -3.854], [-5.781, 8.175, -3.854], [-3.854, 9.538, -3.854], [-1.927, 2.725, -3.854], [0.0, 4.088, -3.854], [-3.854, 5.45, -1.927], [-1.927, 6.812, -1.927], [-7.708, 5.45, -1.927], [-5.781, 6.812, -1.927], [0.0, 5.45, -1.927], [-1.927, 1.362, -1.927], [-1.927, 8.175, 0.0], [-3.854, 4.088, 0.0], [-5.781, 8.175, 0.0], [-3.854, 9.538, 0.0], [-1.927, 2.725, 0.0], [0.0, 4.088, 0.0], [-3.854, 5.45, 1.927], [-1.927, 6.812, 1.927], [-7.708, 5.45, 1.927], [-5.781, 6.812, 1.927], [0.0, 5.45, 1.927], [-1.927, 1.362, 1.927], [-1.927, 8.175, 3.854], [-3.854, 4.088, 3.854], [-5.781, 8.175, 3.854], [-3.854, 9.538, 3.854], [-1.927, 2.725, 3.854], [0.0, 4.088, 3.854], [-3.885, 5.517, 5.727], [-1.931, 6.817, 5.78], [-7.704, 5.364, 5.849], [-5.832, 6.795, 5.796], [0.013, 5.503, 5.735], [-1.884, 1.365, 5.774], [-1.866, 2.935, 7.5], [-3.877, 4.123, 7.658], [-3.884, 9.471, 7.806], [0.175, 4.303, 7.734], [-1.951, 8.154, 7.721], [-5.791, 8.046, 7.804], [-0.345, 2.746, 9.435], [3.308, 5.304, 9.687], [-3.871, 5.347, 9.678], [0.548, 5.51, 9.776], [-1.308, 6.991, 9.769], [-3.116, 2.87, 9.93], [-5.926, 6.642, 9.974], [-3.502, 7.698, 10.597], [1.903, 3.518, 10.901], [-1.594, 1.488, 10.98], [-2.552, 9.882, 11.18], [-1.867, 5.179, 11.207], [-1.105, 7.86, 12.035], [-0.288, 3.057, 12.094], [-4.44, 5.506, 12.233], [1.387, 5.501, 12.612], [-7.229, 6.117, 12.932], [-4.219, 8.929, 13.086], [-3.324, 3.597, 13.503], [-0.887, 4.732, 13.716], [-5.268, 6.957, 13.92], [-2.253, 8.021, 14.072], [2.768, 5.3, 14.526], [-1.514, 2.241, 14.597], [1.14, 3.344, 14.614], [-2.973, 5.874, 14.646], [-0.298, 6.873, 14.667], [-5.577, 4.741, 14.745], [-0.999, 4.501, 16.203], [-4.904, 7.195, 16.172], [-3.54, 3.56, 16.193], [1.475, 5.499, 16.337], [0.253, 0.808, 16.151], [-2.32, 8.062, 16.332], [-1.696, 2.294, 17.718], [-5.509, 4.869, 17.627], [-0.362, 6.824, 17.794], [0.886, 3.123, 17.609], [-4.242, 9.484, 17.647], [-2.948, 5.779, 17.606], [1.572, 5.356, 19.114], [-2.327, 8.101, 19.197], [-0.949, 4.436, 19.174], [0.233, 0.871, 19.036], [-4.9, 7.23, 18.961], [-3.609, 3.719, 19.484]]}, "structure_relaxed_in_r2scan": {"lattice_angstrom": [[3.854, 5.45, 0.0], [-7.707, 5.45, 0.0], [-2.159, -2.233, 37.923]], "species": ["P", "Ga", "Pd", "Pd", "Pd", "Pd", "Pd", "Ga", "Pd", "Pd", "Pd", "Ga", "P", "P", "Pd", "Pd", "Ga", "Pd", "Pd", "Pd", "Pd", "Pd", "Pd", "P", "Ga", "Pd", "Ga", "Pd", "P", "P", "Pd", "P", "P", "Ga", "P", "Ga", "Ga", "Ga", "Ga", "Ga", "P", "P", "P", "Ga", "P", "Ga", "P", "Ga", "P", "Ga", "P", "Ga", "P", "Ga", "P", "Ga", "P", "Ga", "P", "Ga", "P", "Ga", "P", "Ga", "P", "Ga", "P", "Ga", "P", "Ga", "P", "Ga", "P", "Ga", "P", "Ga", "P", "Ga", "P", "Ga", "P", "Ga", "P", "Ga", "P", "Ga", "P", "P", "P", "Ga", "Ga", "Pd", "Pd", "Ga", "Pd", "P", "Pd", "Pd", "Pd", "Ga", "P", "Ga", "Pd", "Pd", "Pd", "Pd", "Pd", "Pd", "Pd", "Ga", "Ga", "P", "P", "P", "Pd", "Pd", "Pd", "Pd", "Pd", "Pd", "Pd", "Pd", "Pd", "Pd", "Pd", "Pd", "Pd", "Pd", "Pd", "Pd", "Pd", "Pd", "Pd", "Pd", "Pd", "Pd", "Pd"], "cartesian_positions_angstrom": [[-0.41, 8.144, -18.116], [-3.478, 7.345, -17.868], [0.498, 4.388, -17.315], [3.153, 5.276, -17.348], [-5.842, 6.338, -17.292], [-2.116, 3.518, -17.216], [-1.867, 9.057, -16.552], [-0.152, 2.138, -16.296], [0.019, 7.009, -16.002], [-3.314, 5.7, -15.862], [-4.409, 8.325, -15.714], [1.689, 4.956, -15.271], [-2.913, 3.522, -15.004], [-5.42, 6.337, -15.022], [-0.824, 4.694, -14.708], [-3.553, 10.716, -14.685], [-2.079, 7.367, -14.46], [-1.633, 1.814, -14.182], [1.081, 2.596, -14.001], [-4.962, 4.146, -13.996], [-4.196, 6.766, -12.992], [1.779, 4.997, -12.655], [-2.632, 4.288, -12.595], [-0.547, 5.446, -12.488], [0.066, 0.906, -12.414], [-1.313, 7.641, -11.909], [1.335, 7.459, -11.685], [-3.38, 9.496, -11.631], [-5.429, 8.194, -11.49], [-4.843, 4.592, -11.659], [-0.092, 3.385, -11.478], [-1.873, 6.8, -9.746], [-5.74, 7.012, -9.576], [-3.783, 10.959, -9.654], [1.861, 6.67, -9.535], [-3.872, 5.54, -9.648], [-0.086, 5.241, -9.606], [-1.907, 8.14, -7.787], [-1.974, 2.678, -7.684], [-5.738, 8.288, -7.629], [-3.858, 4.094, -7.754], [-3.781, 9.583, -7.716], [-0.042, 4.017, -7.618], [-3.843, 5.438, -5.799], [-1.932, 6.831, -5.804], [-7.683, 5.471, -5.776], [-5.75, 6.827, -5.78], [-0.029, 5.457, -5.761], [-1.941, 1.338, -5.759], [-1.927, 8.175, -3.854], [-3.854, 4.088, -3.854], [-5.781, 8.175, -3.854], [-3.854, 9.538, -3.854], [-1.927, 2.725, -3.854], [0.0, 4.088, -3.854], [-3.854, 5.45, -1.927], [-1.927, 6.812, -1.927], [-7.708, 5.45, -1.927], [-5.781, 6.812, -1.927], [0.0, 5.45, -1.927], [-1.927, 1.362, -1.927], [-1.927, 8.175, 0.0], [-3.854, 4.088, 0.0], [-5.781, 8.175, 0.0], [-3.854, 9.538, 0.0], [-1.927, 2.725, 0.0], [0.0, 4.088, 0.0], [-3.854, 5.45, 1.927], [-1.927, 6.812, 1.927], [-7.708, 5.45, 1.927], [-5.781, 6.812, 1.927], [0.0, 5.45, 1.927], [-1.927, 1.362, 1.927], [-1.927, 8.175, 3.854], [-3.854, 4.088, 3.854], [-5.781, 8.175, 3.854], [-3.854, 9.538, 3.854], [-1.927, 2.725, 3.854], [0.0, 4.088, 3.854], [-3.878, 5.509, 5.732], [-1.936, 6.829, 5.79], [-7.716, 5.388, 5.855], [-5.822, 6.799, 5.786], [-0.006, 5.493, 5.739], [-1.91, 1.364, 5.774], [-1.898, 2.94, 7.499], [-3.915, 4.127, 7.682], [-3.916, 9.53, 7.846], [0.136, 4.254, 7.73], [-1.999, 8.171, 7.745], [-5.788, 8.07, 7.788], [-0.319, 2.646, 9.417], [3.412, 5.209, 9.925], [-3.733, 5.401, 9.678], [0.54, 5.463, 9.77], [-1.368, 6.866, 9.714], [-3.146, 2.815, 9.852], [-5.839, 6.599, 9.904], [-3.464, 7.848, 10.447], [1.868, 3.444, 10.856], [-1.639, 1.482, 10.948], [-2.276, 9.811, 11.252], [-1.867, 4.981, 11.263], [-1.057, 7.652, 11.984], [-0.244, 2.949, 12.107], [-4.373, 5.765, 12.22], [1.394, 5.44, 12.548], [-7.308, 5.946, 12.828], [-4.22, 8.759, 13.093], [-3.346, 3.649, 13.368], [-0.874, 4.704, 13.68], [-5.501, 6.96, 13.93], [-2.193, 8.003, 14.01], [2.738, 5.271, 14.494], [-1.527, 2.27, 14.521], [1.132, 3.417, 14.631], [-2.914, 5.883, 14.625], [-0.258, 6.873, 14.599], [-5.521, 4.739, 14.666], [-0.981, 4.534, 16.184], [-4.866, 7.205, 16.111], [-3.522, 3.58, 16.159], [1.505, 5.578, 16.322], [0.264, 0.844, 16.047], [-2.299, 8.082, 16.28], [-1.681, 2.339, 17.693], [-5.508, 4.901, 17.57], [-0.339, 6.856, 17.769], [0.904, 3.174, 17.567], [-4.229, 9.521, 17.619], [-2.932, 5.804, 17.583], [1.582, 5.387, 19.104], [-2.314, 8.126, 19.132], [-0.932, 4.471, 19.137], [0.239, 0.908, 18.968], [-4.906, 7.263, 18.895], [-3.601, 3.772, 19.473]]}}, {"contact_face": "(110)", "contact_strains_percent": [-1.4, -1.4], "area_angstrom2": 42.0, "formula": "Ga27P25Pd37", "electron_barrier_eV": 1.22, "hole_barrier_eV": 1.01, "interface_energy_J_per_m2": -1.68, "rough_electron_barriers_at_the_semiconductors_upper_and_lower_faces_from_the_field_in_its_middle_eV": [1.12, 1.33], "depth_of_the_deepest_atom_whose_bonding_differs_from_the_bulks_angstrom": 3.8, "k_mesh": [4, 4, 1], "largest_force_eV_per_angstrom": 0.115, "relaxation_settled": true, "thickest_mixed_layer_angstrom": 6.2, "contact_atoms": 37, "contact_atoms_over_3.6_angstrom_from_the_semiconductors": 3, "structure_from_the_learned_potential": {"lattice_angstrom": [[3.854, 5.45, 0.0], [-3.854, 5.45, 0.0], [0.441, 2.02, 36.957]], "species": ["Ga", "Pd", "P", "Pd", "Pd", "Pd", "Ga", "Pd", "Ga", "Pd", "Ga", "Pd", "Pd", "Pd", "P", "P", "Pd", "Pd", "Pd", "Ga", "Ga", "Ga", "P", "P", "Ga", "P", "Ga", "P", "Ga", "P", "Ga", "P", "Ga", "P", "Ga", "P", "Ga", "P", "Ga", "P", "Ga", "P", "Ga", "P", "Ga", "P", "Ga", "P", "Ga", "P", "Ga", "P", "P", "P", "Ga", "Ga", "Ga", "Ga", "P", "P", "Pd", "Pd", "Pd", "Pd", "Pd", "P", "Pd", "Pd", "P", "Pd", "Pd", "Ga", "Ga", "Pd", "Pd", "Pd", "Pd", "Pd", "Pd", "Pd", "Pd", "Pd", "Pd", "Pd", "Pd", "Pd", "Pd", "Pd", "Pd"], "cartesian_positions_angstrom": [[-0.415, 6.312, -15.926], [-0.492, 1.17, -15.146], [0.744, 3.278, -15.086], [-0.212, 9.107, -15.068], [-1.226, 4.29, -14.423], [-1.836, 7.046, -14.064], [1.374, 7.469, -13.919], [1.533, 4.825, -13.541], [-3.468, 5.293, -13.168], [-0.057, 2.594, -12.521], [-0.484, 5.795, -12.324], [-0.312, 8.381, -12.175], [2.685, 5.722, -11.203], [-2.078, 4.255, -11.197], [1.472, 3.62, -11.102], [1.181, 7.434, -10.303], [-1.528, 7.219, -9.966], [0.296, 5.251, -9.89], [-0.394, 2.466, -9.707], [-3.259, 5.556, -9.423], [-1.944, 8.195, -7.725], [1.956, 8.259, -7.621], [0.041, 4.174, -7.782], [0.024, 9.557, -7.662], [0.015, 0.016, -5.755], [-1.92, 6.827, -5.79], [-0.013, 5.456, -5.783], [1.931, 6.794, -5.791], [1.927, 2.725, -3.854], [0.0, 9.538, -3.854], [-1.927, 2.725, -3.854], [0.0, 4.088, -3.854], [0.0, 0.0, -1.927], [-1.927, 6.812, -1.927], [0.0, 5.45, -1.927], [1.927, 6.812, -1.927], [-1.927, 8.175, 0.0], [0.0, 9.538, 0.0], [-1.927, 2.725, 0.0], [0.0, 4.088, 0.0], [0.0, 0.0, 1.927], [-1.927, 6.812, 1.927], [0.0, 5.45, 1.927], [1.927, 6.812, 1.927], [1.927, 2.725, 3.854], [0.0, 9.538, 3.854], [-1.927, 2.725, 3.854], [0.0, 4.088, 3.854], [-0.013, -0.013, 5.771], [-1.94, 6.786, 5.748], [0.006, 5.485, 5.745], [1.932, 6.824, 5.838], [0.003, 4.115, 7.635], [-0.017, 9.477, 7.671], [-1.967, 8.148, 7.636], [1.959, 8.171, 7.808], [-0.049, 10.855, 9.531], [0.067, 4.906, 9.826], [-2.231, 7.13, 9.758], [2.293, 7.308, 10.094], [-0.058, 7.205, 10.549], [0.35, 2.94, 11.212], [-2.061, 5.337, 11.325], [2.122, 5.267, 11.401], [1.726, 8.138, 12.333], [0.045, 9.706, 12.616], [0.007, 6.056, 13.174], [0.054, 1.117, 13.334], [-0.08, 3.721, 13.422], [2.095, 4.238, 14.134], [-2.076, 4.51, 14.32], [1.851, 6.917, 14.806], [-1.811, 7.048, 14.836], [-0.024, 2.947, 15.627], [0.054, 8.393, 15.785], [0.011, 5.633, 15.925], [3.817, 5.659, 15.976], [-1.896, 4.296, 17.318], [-1.968, 7.031, 17.34], [1.893, 4.265, 17.28], [1.956, 7.013, 17.362], [3.867, 5.645, 18.777], [-0.063, 2.928, 18.767], [-0.02, 5.671, 18.777], [0.033, 8.373, 18.602], [1.969, 6.963, 20.4], [-1.931, 4.316, 20.247], [-1.978, 7.043, 20.175], [1.939, 4.257, 20.05]]}, "structure_relaxed_in_r2scan": {"lattice_angstrom": [[3.854, 5.45, 0.0], [-3.854, 5.45, 0.0], [0.451, 2.044, 36.947]], "species": ["Ga", "Pd", "P", "Pd", "Pd", "Pd", "Ga", "Pd", "Ga", "Pd", "Ga", "Pd", "Pd", "Pd", "P", "P", "Pd", "Pd", "Pd", "Ga", "Ga", "Ga", "P", "P", "Ga", "P", "Ga", "P", "Ga", "P", "Ga", "P", "Ga", "P", "Ga", "P", "Ga", "P", "Ga", "P", "Ga", "P", "Ga", "P", "Ga", "P", "Ga", "P", "Ga", "P", "Ga", "P", "P", "P", "Ga", "Ga", "Ga", "Ga", "P", "P", "Pd", "Pd", "Pd", "Pd", "Pd", "P", "Pd", "Pd", "P", "Pd", "Pd", "Ga", "Ga", "Pd", "Pd", "Pd", "Pd", "Pd", "Pd", "Pd", "Pd", "Pd", "Pd", "Pd", "Pd", "Pd", "Pd", "Pd", "Pd"], "cartesian_positions_angstrom": [[-0.44, 6.269, -15.919], [-0.507, 1.152, -15.105], [0.69, 3.284, -15.094], [-0.195, 9.148, -15.04], [-1.266, 4.294, -14.376], [-1.827, 7.094, -14.068], [1.335, 7.453, -13.943], [1.512, 4.8, -13.531], [-3.439, 5.307, -13.139], [-0.044, 2.6, -12.483], [-0.515, 5.803, -12.31], [-0.288, 8.374, -12.149], [2.69, 5.765, -11.202], [-2.075, 4.279, -11.173], [1.462, 3.688, -11.105], [1.16, 7.456, -10.38], [-1.603, 7.205, -10.049], [0.312, 5.3, -9.859], [-0.458, 2.485, -9.683], [-3.274, 5.547, -9.406], [-1.918, 8.144, -7.772], [1.979, 8.283, -7.582], [0.083, 4.14, -7.766], [0.028, 9.551, -7.644], [0.028, 0.013, -5.749], [-1.909, 6.826, -5.79], [-0.01, 5.452, -5.781], [1.936, 6.783, -5.779], [1.927, 2.725, -3.854], [0.0, 9.538, -3.854], [-1.927, 2.725, -3.854], [0.0, 4.088, -3.854], [0.0, 0.0, -1.927], [-1.927, 6.812, -1.927], [0.0, 5.45, -1.927], [1.927, 6.812, -1.927], [-1.927, 8.175, 0.0], [0.0, 9.538, 0.0], [-1.927, 2.725, 0.0], [0.0, 4.088, 0.0], [0.0, 0.0, 1.927], [-1.927, 6.812, 1.927], [0.0, 5.45, 1.927], [1.927, 6.812, 1.927], [1.927, 2.725, 3.854], [0.0, 9.538, 3.854], [-1.927, 2.725, 3.854], [0.0, 4.088, 3.854], [-0.007, -0.011, 5.766], [-1.938, 6.796, 5.748], [0.01, 5.486, 5.75], [1.942, 6.831, 5.831], [0.009, 4.142, 7.66], [-0.009, 9.475, 7.652], [-1.968, 8.164, 7.634], [1.971, 8.171, 7.817], [-0.058, 10.873, 9.502], [0.098, 5.011, 9.852], [-2.268, 7.144, 9.735], [2.276, 7.301, 10.098], [-0.117, 7.332, 10.54], [0.335, 2.985, 11.192], [-2.064, 5.311, 11.281], [2.167, 5.238, 11.402], [1.703, 8.095, 12.368], [0.076, 9.698, 12.666], [0.005, 5.957, 13.136], [0.069, 1.14, 13.301], [-0.103, 3.635, 13.473], [2.089, 4.225, 14.126], [-2.075, 4.495, 14.34], [1.844, 6.878, 14.796], [-1.808, 7.016, 14.829], [-0.003, 2.944, 15.685], [0.032, 8.391, 15.787], [0.006, 5.642, 15.935], [3.812, 5.658, 15.944], [-1.914, 4.29, 17.316], [-1.962, 7.035, 17.348], [1.9, 4.273, 17.299], [1.949, 7.016, 17.345], [3.867, 5.646, 18.764], [-0.066, 2.926, 18.768], [-0.023, 5.655, 18.765], [0.034, 8.36, 18.614], [1.987, 6.957, 20.385], [-1.943, 4.295, 20.261], [-1.968, 7.02, 20.17], [1.947, 4.251, 20.068]]}}], "notes_on_the_results": {"notes": ["in all of its cells the two crystals have mixed, so the interface isn't abrupt: the barrier there is that of the mixed layer found, and not of the contact's own crystal and face, and the interface energy includes the heat of that reaction, as far as this thin cell and short search let it go", "the search could add or remove atoms at the chemical potentials given, as if from a reservoir, and the interface energy includes what that gained; had the two crystals been their only source, with pure elements left over, the same cells would give −1.63 J/m², or less if those elements reacted in turn"]}, "run_times": ["structure search with the learned potential PET-MAD, 4 runs (89 to 227 atoms): 623 to 1,534 s each on 16 vCPUs (AMD EPYC).", "r²SCAN relaxation in our DFT code, 2 runs (89 to 137 atoms): 102 to 237 s each on 16 vCPUs (Intel Xeon).", "r²SCAN single point in our DFT code (137 atoms): 1,241 s on 16 vCPUs (AMD EPYC).", "r²SCAN single point in our DFT code (89 atoms): 100 s on 16 vCPUs (Intel Xeon)."]}